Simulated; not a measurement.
{"formula": "Cs2GdYS4", "space_group": "P-3m1", "property": "magnetocrystalline anisotropy and orbital moments", "method": {"name": "r²SCAN with spin–orbit coupling, in the projected form, by second variation, and then self-consistently", "program": "dft", "known_error": "On insulators of Gd and Eu in our tests, the results that passed our checks missed the measured anisotropy by up to 0.4 meV for each such atom. r²SCAN has no unique form for spins that can tilt. On 60 random magnets with small cells, in the DFT code but with older PAW data and coarser k-meshes, the spin–orbit part in its multicollinear form, which we trust less, differed from the projected form's by a median of 21%, and had the other sign for 6."}, "notes": ["These values belong to the calculated collinear order, which may well not be the real one, and another order would have others.", "A half-filled f shell has next to no orbital moment, so its own anisotropy is small. In our tests on gadolinium and on compounds of it and of europium, the results that passed our checks missed the measured anisotropy by up to 0.4 meV for each such atom in insulators, in r²SCAN, and by up to 1.8 in metals, in PBEsol.", "The anisotropy is for 0 K, and includes the dipolar energy. We haven't tested the orbital moments against measurements.", "The remaining notes are on the crystal's structure and ground state.", "The gap in r²SCAN+rVV10 is typically 20 to 30% too narrow, by our tests.", "r²SCAN+rVV10 can choose the wrong magnetic order, or give one to a crystal that really has none."], "values": {"anisotropy_constant_MJ_per_m3": 0.013, "anisotropy_energy_meV_per_magnetic_atom": 0.019, "easy_axis": "[0.07 0.13 1]", "hard_axis": "[0.50 1 −0.01]", "direction_is_clear_of_the_known_error": false, "orbital_moments_μB": {"spins along [0.07 0.13 1]": {"Gd": 0.018}, "spins along a": {"Gd": 0.017}}}, "structure": {"cell": {"a": 4.082, "c": 16.02}, "sites": [["Cs", "2d", "1/3", "2/3", 0.2508], ["Gd", "1a", 0, 0, 0], ["Y", "1b", 0, 0, 0.5], ["S", "2d", "1/3", "2/3", 0.5912], ["S", "2d", "1/3", "2/3", 0.907]], "relaxed_in": "r²SCAN+rVV10", "starting_structure": "a calculated one from the Open Quantum Materials Database"}, "ground_state": {"method": "r²SCAN+rVV10", "program": "dft", "energy_above_hull_meV_per_atom": 0, "magnetic_order": "antiferromagnetic"}, "notes_on_the_results": {"notes": ["In the calculated order, spins are opposed in 2/3 of the Gd–Gd pairs at 4.08 Å. The real crystal's pattern can be another.", "Spin–orbit coupling is added to the collinear state by second variation, and then self-consistently. In r²SCAN the spin moments within atomic spheres are Gd ±6.97 μB. Without spin–orbit coupling, and on a rough k-mesh, the gap is about 2.6 eV. With the coupling, the narrowest in the self-consistent runs is 2.52 eV.", "The easiest direction comes out as [0.07 0.13 1]. Spins along a cost 0.0186 meV per magnetic atom more, and along [0.50 1 −0.01], the hardest, 0.2390. The barrier between the first two is K = 0.0129 MJ/m³, to within about 0.0001 from the k-points and their smearing. K is less than semilocal functionals can miss by for half-filled f shells, so which direction is easier isn't settled. The order has less symmetry than the crystal, and this is for the domain whose spins are reversed by the shortest step along [110] and kept by that along a.", "In meV per magnetic atom, the energy along a less that along [0.07 0.13 1] is made of +0.067 from spin–orbit coupling in second variation, −0.004 from making it self-consistent and −0.044 from the dipolar fields between the atoms (without a sample's shape). Half the change in each element's spin–orbit energy is Cs −0.003, Gd +0.049, Y +0.000, S +0.011. That splits what two elements cause together equally between them, and would add up to the first part if second order were exact.", "Orbital moments are means over a site's atoms, projected on orthogonalised (Löwdin) atomic orbitals, in second variation, and positive where parallel to the atom's spin.", "The dipolar part is summed over the spin density of the run without spin–orbit coupling. It leaves out each atom's field on itself, taking an atom to be all the points that lie nearest to it. With touching spheres as the atoms, it would be −0.043 meV per magnetic atom, in place of −0.044.", "In its projected form, r²SCAN sees the spin density only along the direction that is being tested, so a tilt of the spins away from that direction has no exchange field.", "The finest k-mesh has 192 points, with a smearing of 0.05 eV. The directions are compared by their free energies at that smearing. The PAW data and the cutoff, of 429 eV, are the defaults of the DFT code."]}, "run_times": {"this_property": ["r²SCAN single point (16 atoms, 24 k-points, spin-polarised): 31 s on 16 vCPUs (Intel Xeon).", "NumPy and SciPy, dipolar sum over the spin density: 24 s on 16 vCPUs (Intel Xeon).", "r²SCAN single point with force-theorem magnetic anisotropy, continued from the converged state, 2 runs (16 atoms, 24 k-points, spin-polarised): 41 s and 2.0 min (192-point k-mesh for the non-self-consistent bands) on 16 vCPUs (Intel Xeon).", "r²SCAN+SOC single point, 4 runs (16 atoms, 192 k-points, non-collinear): 2.4 to 6.2 min each on 16 vCPUs (Intel Xeon), summing to 14 min.", "Together these used 4.7 vCPU-hours."]}}